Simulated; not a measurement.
{"material": "amorphous Si₆₅Al₂₇La₈ oxynitride with 53% N", "family": "silicate glasses and oxynitrides", "design": {"base": "Si", "second": "Al", "second_percent": 27, "third": "La", "third_percent": 8, "fourth": null, "fourth_percent": 0, "nitrogen": 53}, "nominal_atomic_percent": {"Al": 11.05, "La": 3.28, "N": 31.3, "O": 27.76, "Si": 26.61}, "method": "One cell of this glass, which learned potentials quenched from the melt and DFT then relaxed. One cell's values scatter about the glass's. Springs kept the hot anions from pairing. So fast a quench leaves more disorder than a real glass has, and the composition may really crystallise or unmix. VASP then calculated the cells in r²SCAN+rVV10 at one k-point, without spin. A cell counts as relaxed if no force is over 0.15 eV/Å. A learned potential proposes how the ions follow a strain or a field, and directions in which it slides are pinned. That can leave one cell's modulus a fifth too high. The moduli are Voigt's averages, an upper bound. Neighbours are counted within 1.32 times the cation's usual distance to its three nearest anions, and their means are over the cations. The mean bond length averages each kind of bond's median. The formation energy is from the elements' crystals and molecules, whose runs had their own cutoff and k-meshes, with no correction. ε∞ and the Born charges are plain r²SCAN's. The spectrum is VASP's r²SCAN+U, with a U of 3 eV on La's 4f shell, in Dudarev's form. It is of independent electrons on a 2×2×2 mesh, with the empty bands raised by HSE06's shift from r²SCAN+U's levels. Tauc's line is fitted where α is 30,000 to 200,000 per cm, and no gap is given where it ends well below the cells' lowest transitions. The index is at 633 nm, from ε∞ in a finite field, with that spectrum's dispersion.", "check_against_measurements": {"summary": "Against measurements on dense films and bulk glasses of oxides and oxynitrides, this method's mean error, and its root-mean-square error in a change, were: density 1% low and 5% (45 cases); Young's modulus 18% low and 21% (29 cases); index 1% high and 3% (34 cases); dielectric constant κ 3% low and 37% (76 cases); Tauc gap 13% low and 23% (31 cases, and 1 with no value). Over amorphous materials of all sorts, they were 1% high and 2% for 50 bond lengths, and 1% high and 13% for 53 coordination numbers. No formation energy or thermal conductivity was compared. Those cases had no U on La, so the Tauc gap and the index with it haven't been compared with measurements.", "properties": {"density": {"bar": "met", "least_change_taken_as_resolved": "12%"}, "Young's modulus": {"bar": "missed, with an error in a change of 21% (23% among films), against a bar of 11% and 64% for predicting no change", "least_change_taken_as_resolved": "26%"}, "refractive index": {"bar": "missed, with an error in a change of 4.1% among films, against a bar of 3.5% and 19% for predicting no change", "least_change_taken_as_resolved": "7%"}, "dielectric constant κ": {"bar": "missed, with an error in a change of 37% (45% among films), against a bar of 15% and 90% for predicting no change", "least_change_taken_as_resolved": "45%"}, "Tauc gap": {"bar": "missed, with an error in a change of 23%, against a bar of 9% and 39% for predicting no change", "least_change_taken_as_resolved": "26%"}, "mean bond length": {"bar": "missed, with an error in a change of 2.7% among films, against a bar of 2% and 22% for predicting no change", "least_change_taken_as_resolved": "4%"}, "mean coordination number": {"bar": "missed, with an error in a change of 13% (15% among films), against a bar of 10% and 69% for predicting no change", "least_change_taken_as_resolved": "17%"}}}, "atoms_in_the_cell": {"Al": 11, "La": 3, "N": 32, "O": 27, "Si": 27}, "density_g_per_cm3": 3.452, "youngs_modulus_gpa": 191.15, "mean_coordination": 4.39, "mean_bond_length_angstrom": 1.87, "formation_energy_ev_per_atom": -2.019, "static_dielectric_constant": 9.602, "refractive_index": 1.922, "tauc_gap_ev": 4.693, "bulk_modulus_gpa": 129.095, "shear_modulus_gpa": 76.263, "electronic_dielectric_constant": 3.601, "hse06_gap_between_levels_at_gamma_ev": 4.235, "failures": [], "structure_from_the_learned_potential": {"cubic_cell_side_angstrom": 10.422, "positions_angstrom": {"Al": [[1.469, 8.02, 4.408], [2.342, 0.736, 8.215], [3.955, 3.229, 5.048], [2.608, 0.123, 4.955], [2.603, 2.624, 0.299], [5.333, 8.894, 9.33], [8.152, 5.665, 0.185], [5.078, 9.242, 4.365], [3.856, 3.408, 7.759], [1.849, 5.992, 10.142], [5.633, 6.963, 0.918]], "La": [[4.449, 6.031, 4.565], [8.529, 7.152, 4.246], [7.25, 3.791, 6.911]], "N": [[9.496, 6.393, 1.285], [3.297, 8.757, 4.845], [9.279, 9.329, 0.306], [0.563, 3.932, 5.468], [5.541, 0.214, 8.608], [8.319, 4.035, 4.286], [5.701, 3.941, 4.936], [3.382, 10.358, 6.808], [1.905, 5.606, 1.517], [4.6, 6.31, 2.241], [9.753, 0.775, 2.486], [2.454, 1.947, 4.708], [3.041, 4.27, 6.396], [8.822, 2.826, 0.563], [5.131, 4.667, 8.4], [8.283, 8.766, 2.561], [6.152, 2.647, 9.901], [0.445, 5.909, 7.213], [7.629, 7.039, 6.48], [6.322, 2.837, 2.275], [0.454, 3.169, 2.863], [4.907, 10.398, 3.001], [7.194, 0.67, 1.346], [8.533, 5.869, 8.802], [3.416, 2.066, 9.053], [9.646, 8.425, 8.113], [3.249, 4.091, 3.401], [6.032, 9.92, 5.973], [0.765, 2.227, 0.107], [3.832, 4.115, 0.487], [6.913, 1.468, 4.229], [4.625, 7.515, 7.06]], "O": [[1.218, 10.071, 9.297], [7.363, 7.312, 0.481], [2.864, 6.046, 8.709], [5.313, 8.844, 0.775], [4.812, 2.149, 6.704], [0.808, 7.761, 2.834], [1.845, 8.271, 7.202], [5.087, 7.052, 9.616], [1.013, 9.936, 4.399], [2.573, 1.905, 1.925], [10.189, 1.605, 5.11], [10.415, 7.895, 5.498], [10.343, 5.596, 3.606], [6.847, 8.388, 8.317], [6.042, 7.819, 4.716], [0.574, 4.922, 9.703], [8.71, 10.043, 4.96], [9.414, 0.87, 8.92], [2.752, 9.465, 1.249], [1.367, 7.684, 10.204], [9.542, 3.457, 8.299], [1.306, 1.742, 7.235], [2.08, 6.399, 5.112], [6.472, 5.091, 0.437], [4.521, 0.877, 0.633], [7.666, 1.571, 6.754], [3.506, 9.15, 9.218]], "Si": [[3.311, 8.609, 6.627], [10.0, 0.327, 4.151], [9.981, 4.054, 4.055], [5.035, 0.529, 7.047], [4.396, 6.255, 8.377], [2.233, 8.989, 10.184], [9.917, 9.761, 9.231], [8.189, 7.403, 8.047], [7.195, 2.345, 0.858], [8.746, 7.918, 1.165], [4.979, 1.42, 9.609], [5.345, 4.172, 10.1], [3.477, 5.049, 1.921], [6.28, 8.089, 6.494], [6.868, 3.243, 3.897], [8.599, 10.193, 1.689], [2.145, 2.825, 3.154], [6.224, 1.109, 2.729], [10.031, 5.073, 8.462], [7.465, 0.572, 5.536], [0.542, 6.284, 2.212], [1.052, 2.348, 5.777], [9.793, 2.358, 9.542], [10.235, 2.239, 1.584], [0.356, 7.628, 7.057], [4.301, 9.938, 1.467], [1.596, 5.155, 6.077]]}}, "structure_relaxed_by_dft": {"cubic_cell_side_angstrom": 10.42, "positions_angstrom": {"Al": [[1.456, 8.02, 4.412], [2.346, 0.73, 8.217], [3.957, 3.23, 5.058], [2.611, 0.119, 4.944], [2.619, 2.62, 0.302], [5.336, 8.901, 9.338], [8.149, 5.677, 0.191], [5.079, 9.24, 4.359], [3.856, 3.418, 7.759], [1.84, 5.992, 10.139], [5.636, 6.971, 0.915]], "La": [[4.429, 6.039, 4.578], [8.52, 7.12, 4.235], [7.243, 3.781, 6.929]], "N": [[9.488, 6.392, 1.297], [3.298, 8.749, 4.841], [9.28, 9.332, 0.31], [0.564, 3.924, 5.473], [5.544, 0.218, 8.601], [8.316, 4.056, 4.296], [5.701, 3.954, 4.947], [3.386, 10.355, 6.797], [1.906, 5.592, 1.513], [4.61, 6.308, 2.246], [9.747, 0.776, 2.485], [2.46, 1.947, 4.713], [3.047, 4.283, 6.398], [8.834, 2.808, 0.561], [5.14, 4.67, 8.403], [8.28, 8.767, 2.565], [6.168, 2.652, 9.891], [0.431, 5.908, 7.208], [7.628, 7.034, 6.479], [6.337, 2.848, 2.275], [0.457, 3.159, 2.869], [4.898, 10.415, 3.006], [7.186, 0.67, 1.344], [8.518, 5.857, 8.799], [3.427, 2.071, 9.046], [9.638, 8.424, 8.114], [3.259, 4.089, 3.403], [6.03, 9.913, 5.969], [0.783, 2.234, 0.103], [3.845, 4.105, 0.494], [6.912, 1.477, 4.23], [4.621, 7.5, 7.052]], "O": [[1.216, 10.066, 9.288], [7.365, 7.325, 0.472], [2.864, 6.038, 8.717], [5.304, 8.852, 0.778], [4.8, 2.154, 6.688], [0.821, 7.757, 2.831], [1.843, 8.273, 7.205], [5.08, 7.06, 9.619], [1.017, 9.931, 4.392], [2.579, 1.904, 1.926], [10.186, 1.602, 5.103], [10.405, 7.896, 5.494], [10.351, 5.59, 3.607], [6.833, 8.386, 8.312], [6.046, 7.815, 4.708], [0.561, 4.927, 9.702], [8.704, 10.041, 4.959], [9.418, 0.87, 8.912], [2.745, 9.477, 1.244], [1.365, 7.68, 10.202], [9.549, 3.449, 8.29], [1.305, 1.731, 7.239], [2.072, 6.401, 5.117], [6.478, 5.097, 0.443], [4.518, 0.886, 0.623], [7.654, 1.567, 6.759], [3.505, 9.153, 9.209]], "Si": [[3.309, 8.599, 6.622], [9.996, 0.321, 4.143], [9.985, 4.047, 4.059], [5.038, 0.532, 7.039], [4.397, 6.254, 8.379], [2.228, 8.989, 10.179], [9.91, 9.758, 9.229], [8.179, 7.399, 8.052], [7.202, 2.343, 0.857], [8.749, 7.924, 1.171], [4.99, 1.427, 9.602], [5.354, 4.173, 10.104], [3.482, 5.051, 1.924], [6.277, 8.082, 6.488], [6.864, 3.261, 3.901], [8.59, 10.194, 1.691], [2.152, 2.825, 3.158], [6.225, 1.119, 2.73], [10.021, 5.073, 8.459], [7.46, 0.572, 5.531], [0.548, 6.281, 2.211], [1.052, 2.339, 5.779], [9.807, 2.354, 9.539], [10.251, 2.232, 1.582], [0.35, 7.63, 7.055], [4.295, 9.953, 1.47], [1.592, 5.152, 6.084]]}}, "run_times": ["melt and quench on the learned potential PET-MAD-S 1.6 (with VASP's single points, to correct its pressure), 6 runs (98 to 100 atoms): 7,357 to 8,434 s each on 4 vCPUs (AMD EPYC).", "r²SCAN+rVV10 relaxation in VASP, 6 runs (98 to 100 atoms): 207 to 536 s each on 16 vCPUs (AMD EPYC, Intel Xeon).", "r²SCAN response to a field in VASP, 4 runs (98 to 100 atoms): 1,042 to 1,936 s each on 16 vCPUs (AMD EPYC).", "r²SCAN+rVV10 force constants in VASP, 4 runs (98 to 100 atoms): 473 to 791 s each on 16 vCPUs (AMD EPYC, Intel Xeon).", "r²SCAN+rVV10 elastic constants in VASP, 6 runs (98 to 100 atoms): 585 to 1,247 s each on 16 vCPUs (AMD EPYC, Intel Xeon).", "HSE06 levels in VASP, 4 runs (98 to 100 atoms): 159 to 227 s each on 16 vCPUs (AMD EPYC).", "r²SCAN+U levels in VASP, 4 runs (98 to 100 atoms): 119 to 186 s each on 4 vCPUs (AMD EPYC, Intel Xeon).", "r²SCAN+U optical spectrum in VASP, 4 runs (98 to 100 atoms): 525 to 655 s each on 16 vCPUs (AMD EPYC, Intel Xeon)."]}